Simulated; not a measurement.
{"material": "amorphous SiO₂/largely crystalline HfO₂ with an oxide layer of 50% Ce and 50% Sr", "family": "dipole layers between amorphous silica and largely crystalline hafnia", "design": {"dopant": "Sr", "codopant": "Ce", "share": 50}, "added_cations_1e14_per_cm2": {"Ce": 3.63, "Sr": 3.63}, "method": "Learned potentials made this structure. NEP89 quenched the two films, and PET-MAD relaxed them, and then, with every mass set to 25 u, melted the middle of the stack at 5000 K, held it at 3200 K for 4.5 ps, cooled it to 1400 K in 9 ps and then to 100 K, and relaxed it. r²SCAN at 500 eV (PAW, Γ point, dipole correction) then relaxed it for up to 12 steps, towards 0.12 eV/Å. Atoms tagged 0 stayed where the potentials put them, and those tagged 2 moved as one body. The undoped stacks' and crystalline oxides' values were calculated beforehand in the DFT code, with the same PAW files. A threshold shift is the vacuum step of a blank, which is the same stack with a layer of HfO₂, less this stack's.", "check_against_measurements": "This method missed its check: for six elements, differences between mean shifts were 0.32 V off, where 0.25 was allowed and predicting no change gives 0.44. That supports a large change's direction, and not its size. The other quantities are unchecked. No measured shift was compared for Ce. Measured with Sr alone, in other stacks: the most negative of five caps of unknown dose (Kirsch et al., Applied Physics Letters, 2008), whose shifts were 0.25 to 0.6 V in size (Sivasubramani et al., VLSI Symposium 2007).", "limits": "There is no silicon channel, gate metal or fixed charge, and the layer was put at the interface by hand. The potentials have no explicit long-range electrostatics. PET-MAD's energies favour large dipoles more than r²SCAN's do, so it probably exaggerates differences between layers. The slab's free faces can set its gap. The melt's height is fixed by an assumed volume for each oxide, which the added thickness mostly repeats.", "note": "This is one small glass. Its step scatters from glass to glass by 0.6 to 1.2 V, depending on the layer, so only the mean of many is a prediction. A state's shares are as the DFT code divides it among the atoms, and another division would give other shares.", "zero_of_the_shifts": "The blank only adds HfO₂ to HfO₂, which should shift nothing, yet its vacuum step lies 0.26 ± 0.05 V from that of the stack with no layer, for an unknown cause. So the zero of these shifts is unsure by about that much, and those from the blank were mostly more negative than the measured ones.", "threshold_shift_of_all_cells_V": {"mean": -0.709, "standard_error": 0.071, "cells": 123, "mean_from_the_stack_with_no_layer": -0.44}, "r2SCAN": {"vacuum_step_hafnia_less_silica_eV": -0.598, "slab_gap_eV": 1.467, "highest_filled_state_shares": {"O": 0.94, "Si": 0.04, "Hf": 0.0, "Sr": 0.01, "Ce": 0.01}, "lowest_empty_state_shares": {"O": 0.05, "Si": 0.0, "Hf": 0.0, "Sr": 0.0, "Ce": 0.95}, "threshold_shift_V": -0.353, "largest_force_left_eV_per_angstrom": 0.07, "dopants": {"Ce": {"effective_coordination_number": 5.19, "oxygen_bond_angstrom": 2.234, "share_of_its_oxygens_on_Si": 0.52, "share_of_its_oxygens_on_Hf": 0.61}, "Sr": {"effective_coordination_number": 5.58, "oxygen_bond_angstrom": 2.529, "share_of_its_oxygens_on_Si": 0.65, "share_of_its_oxygens_on_Hf": 0.52}}, "Si_O_Si_bridges": 39, "oxygens_on_one_Si": 19, "O_O_bonds": 0}, "structure_from_the_learned_potentials": {"cell_angstrom": [10.5, 10.5, 29.0], "elements": "O O O O Si O O Si O O O Si O O Si O O Si O O O O O O O O O O Si O Si O Si O O Si O Si O O O O Si O Si O O Si O O Si Si Si O O Si O O O O O Si Si O Si Si O Si Si Si O O O O O O O O O O Hf Hf Hf Hf Hf O Hf O O Hf Hf O O O O O O O O Hf O O O Hf Hf O Hf O O Hf Hf O Hf O O Hf O O O O O O Hf O O Hf Hf Hf O O Hf Hf Hf O Hf O O O O O O O O O O O O Sr Ce O O O O O Ce Sr Ce O Sr O O Ce Sr O", "tags": "01000010101100001000110010110110011101110110101010101000111111100011011021212121222121112212122222112212122111122221211112211211211122221111122111111111111111111111", "positions_angstrom": [[1.927, 1.31, 7.521], [5.696, 6.488, 11.543], [3.949, 4.829, 5.75], [0.362, 1.265, 5.4], [1.901, 1.433, 5.888], [4.692, 8.739, 5.265], [3.994, 2.971, 16.547], [2.369, 4.428, 5.879], [2.915, 2.715, 13.712], [0.579, 6.617, 7.323], [1.567, 6.805, 11.139], [2.864, 4.209, 14.3], [9.398, 4.539, 7.1], [5.057, 4.369, 7.95], [8.849, 8.543, 5.945], [2.846, 0.21, 5.373], [10.122, 9.27, 13.706], [0.757, 1.27, 8.637], [10.086, 7.746, 5.224], [2.122, 8.178, 5.744], [3.879, 0.572, 17.771], [9.819, 5.722, 11.851], [7.41, 8.107, 5.312], [7.438, 3.297, 8.326], [5.749, 2.951, 10.185], [5.612, 6.641, 6.559], [4.942, 7.738, 9.223], [3.562, 7.222, 12.879], [5.364, 5.053, 6.519], [1.576, 0.879, 12.164], [5.254, 3.593, 15.651], [6.166, 9.104, 7.384], [8.04, 3.655, 6.849], [4.31, 0.732, 12.21], [0.154, 5.207, 9.438], [8.714, 8.481, 9.141], [9.86, 1.13, 7.832], [0.871, 8.612, 14.452], [7.209, 10.458, 14.493], [0.427, 2.168, 10.002], [2.357, 2.89, 5.326], [8.512, 10.064, 9.358], [6.126, 6.922, 10.025], [6.804, 4.389, 6.038], [0.554, 0.689, 10.992], [1.598, 4.3, 7.335], [5.394, 8.902, 12.123], [5.981, 8.136, 6.076], [1.833, 1.185, 15.569], [1.528, 5.65, 5.125], [5.374, 10.327, 11.398], [9.491, 1.085, 6.245], [6.136, 4.015, 9.099], [8.904, 10.156, 5.794], [3.611, 9.394, 7.571], [0.962, 7.053, 5.806], [6.174, 2.465, 15.011], [9.959, 7.751, 9.897], [7.414, 7.856, 9.873], [1.004, 10.431, 9.608], [6.643, 5.493, 9.475], [3.153, 1.508, 16.575], [5.168, 7.437, 12.77], [8.875, 8.168, 7.519], [4.966, 9.235, 8.462], [0.256, 5.11, 7.838], [1.105, 7.114, 13.81], [0.029, 6.406, 10.621], [3.306, 9.262, 5.972], [2.12, 6.578, 12.636], [5.149, 10.266, 9.727], [8.444, 2.309, 6.025], [2.599, 6.636, 23.813], [4.497, 4.514, 14.502], [2.595, 1.387, 23.816], [6.097, 0.301, 20.24], [6.096, 9.076, 23.872], [9.893, 2.133, 14.312], [4.344, 1.426, 21.862], [0.699, 10.165, 18.096], [9.597, 5.265, 22.342], [4.347, 2.679, 23.446], [0.848, 7.928, 23.444], [9.022, 0.386, 13.821], [7.846, 7.929, 23.443], [9.606, 1.856, 18.241], [0.881, 6.872, 19.735], [9.585, 0.3, 20.27], [7.846, 1.429, 21.861], [0.847, 2.678, 23.444], [0.781, 1.175, 19.512], [2.597, 9.077, 23.875], [0.557, 8.306, 16.035], [0.848, 4.15, 22.056], [0.843, 1.428, 21.86], [2.597, 3.828, 23.873], [9.595, 6.633, 23.814], [7.844, 6.678, 21.859], [2.268, 9.38, 14.304], [9.531, 9.23, 17.39], [6.095, 6.635, 23.814], [9.597, 3.824, 23.867], [9.605, 7.899, 19.131], [2.599, 0.015, 22.347], [0.018, 1.908, 16.284], [6.096, 1.386, 23.816], [6.096, 5.265, 22.343], [6.072, 5.373, 20.243], [4.366, 5.656, 18.13], [9.582, 4.005, 18.683], [4.435, 1.246, 19.625], [7.846, 9.402, 22.056], [6.097, 0.015, 22.346], [9.597, 9.073, 23.867], [6.097, 3.827, 23.87], [7.856, 1.134, 19.467], [4.344, 6.676, 21.857], [8.362, 7.703, 16.475], [9.888, 3.797, 16.694], [0.787, 3.277, 19.526], [6.244, 1.91, 18.156], [4.346, 4.15, 22.056], [4.346, 7.927, 23.444], [2.619, 0.484, 20.189], [4.343, 3.211, 19.364], [7.847, 2.679, 23.444], [7.879, 6.811, 19.705], [6.173, 4.028, 18.637], [4.347, 9.4, 22.057], [2.562, 5.498, 20.213], [2.91, 0.714, 13.671], [4.379, 6.827, 19.721], [9.598, 0.015, 22.344], [0.85, 9.401, 22.057], [2.597, 5.264, 22.343], [7.846, 4.151, 22.055], [6.136, 4.54, 16.612], [6.143, 7.717, 19.204], [7.857, 10.187, 18.01], [5.336, 8.792, 16.579], [7.859, 5.465, 18.259], [9.597, 1.383, 23.816], [0.846, 6.676, 21.859], [9.625, 5.519, 20.248], [2.636, 7.859, 19.254], [6.771, 0.583, 11.67], [1.923, 2.129, 17.683], [10.403, 5.911, 15.747], [6.378, 7.067, 16.346], [0.74, 5.677, 18.147], [4.142, 0.694, 15.379], [2.235, 4.984, 12.976], [5.885, 7.167, 14.182], [8.213, 2.882, 11.505], [7.982, 1.505, 10.132], [2.763, 9.01, 17.054], [6.243, 0.394, 16.262], [9.61, 0.574, 11.7], [10.45, 3.52, 12.243], [7.865, 3.216, 19.518], [9.465, 0.216, 15.908], [2.532, 4.246, 18.266], [5.806, 2.868, 12.559], [2.003, 4.577, 15.6]]}, "structure_after_r2SCAN": {"cell_angstrom": [10.5, 10.5, 29.0], "elements": "O O O O Si O O Si O O O Si O O Si O O Si O O O O O O O O O O Si O Si O Si O O Si O Si O O O O Si O Si O O Si O O Si Si Si O O Si O O O O O Si Si O Si Si O Si Si Si O O O O O O O O O O Hf Hf Hf Hf Hf O Hf O O Hf Hf O O O O O O O O Hf O O O Hf Hf O Hf O O Hf Hf O Hf O O Hf O O O O O O Hf O O Hf Hf Hf O O Hf Hf Hf O Hf O O O O O O O O O O O O Sr Ce O O O O O Ce Sr Ce O Sr O O Ce Sr O", "tags": "01000010101100001000110010110110011101110110101010101000111111100011011021212121222121112212122222112212122111122221211112211211211122221111122111111111111111111111", "positions_angstrom": [[1.927, 1.31, 7.521], [5.724, 6.529, 11.538], [3.949, 4.829, 5.75], [0.362, 1.265, 5.4], [1.901, 1.433, 5.888], [4.692, 8.739, 5.265], [4.086, 3.334, 16.323], [2.369, 4.428, 5.879], [2.999, 2.977, 13.491], [0.579, 6.617, 7.323], [1.62, 7.004, 10.982], [2.924, 4.464, 14.096], [9.398, 4.539, 7.1], [5.057, 4.369, 7.95], [8.849, 8.543, 5.945], [2.846, 0.21, 5.373], [10.178, 9.542, 13.569], [0.757, 1.27, 8.637], [10.086, 7.746, 5.224], [2.122, 8.178, 5.744], [3.99, 0.956, 17.557], [9.885, 5.956, 11.846], [7.41, 8.107, 5.312], [7.438, 3.297, 8.326], [5.706, 2.943, 10.123], [5.612, 6.641, 6.559], [4.946, 7.751, 9.235], [3.604, 7.452, 12.772], [5.364, 5.053, 6.519], [1.528, 1.089, 12.135], [5.344, 3.944, 15.431], [6.166, 9.104, 7.384], [8.04, 3.655, 6.849], [4.307, 0.816, 12.071], [0.149, 5.268, 9.446], [8.697, 8.54, 9.113], [9.86, 1.13, 7.832], [0.931, 8.896, 14.304], [7.265, 10.779, 14.371], [0.428, 2.241, 9.928], [2.357, 2.89, 5.326], [8.471, 10.109, 9.315], [6.145, 6.939, 10.016], [6.804, 4.389, 6.038], [0.534, 0.804, 10.968], [1.598, 4.3, 7.335], [5.514, 9.0, 12.011], [5.981, 8.136, 6.076], [1.908, 1.522, 15.389], [1.528, 5.65, 5.125], [5.414, 10.429, 11.309], [9.491, 1.085, 6.245], [6.133, 4.029, 9.087], [8.904, 10.156, 5.794], [3.611, 9.394, 7.571], [0.962, 7.053, 5.806], [6.28, 2.797, 14.856], [9.984, 7.874, 9.834], [7.435, 7.857, 9.852], [1.002, 10.472, 9.64], [6.646, 5.5, 9.47], [3.24, 1.879, 16.37], [5.22, 7.57, 12.694], [8.875, 8.168, 7.519], [4.966, 9.235, 8.462], [0.256, 5.11, 7.838], [1.164, 7.408, 13.642], [0.07, 6.559, 10.56], [3.306, 9.262, 5.972], [2.163, 6.82, 12.486], [5.168, 10.32, 9.658], [8.444, 2.309, 6.025], [2.696, 7.093, 23.539], [4.557, 4.801, 14.26], [2.692, 1.844, 23.542], [6.188, 0.733, 19.973], [6.194, 9.533, 23.598], [9.939, 2.453, 14.107], [4.441, 1.883, 21.588], [0.794, 10.57, 17.867], [9.695, 5.722, 22.067], [4.444, 3.137, 23.172], [0.946, 8.385, 23.169], [9.073, 0.668, 13.707], [7.943, 8.386, 23.169], [9.696, 2.278, 17.999], [0.983, 7.286, 19.468], [9.682, 0.731, 20.005], [7.944, 1.886, 21.587], [0.945, 3.135, 23.17], [0.89, 1.601, 19.262], [2.695, 9.534, 23.601], [0.608, 8.603, 15.884], [0.946, 4.607, 21.781], [0.94, 1.885, 21.586], [2.695, 4.285, 23.599], [9.693, 7.09, 23.54], [7.942, 7.136, 21.585], [2.336, 9.654, 14.198], [9.618, 9.609, 17.2], [6.193, 7.092, 23.539], [9.695, 4.281, 23.593], [9.699, 8.318, 18.926], [2.697, 0.472, 22.072], [0.094, 2.292, 16.059], [6.194, 1.844, 23.542], [6.194, 5.722, 22.068], [6.16, 5.801, 19.969], [4.459, 6.13, 17.818], [9.672, 4.428, 18.42], [4.533, 1.704, 19.39], [7.944, 9.859, 21.782], [6.194, 0.472, 22.072], [9.695, 9.53, 23.593], [6.195, 4.284, 23.596], [7.962, 1.571, 19.236], [4.442, 7.134, 21.582], [8.41, 8.116, 16.311], [9.937, 4.184, 16.437], [0.888, 3.722, 19.245], [6.32, 2.342, 17.94], [4.444, 4.607, 21.782], [4.444, 8.384, 23.169], [2.721, 0.922, 19.932], [4.413, 3.666, 19.085], [7.945, 3.137, 23.17], [7.978, 7.228, 19.451], [6.272, 4.438, 18.392], [4.444, 9.857, 21.783], [2.665, 5.927, 19.925], [2.957, 0.971, 13.528], [4.464, 7.251, 19.449], [9.696, 0.472, 22.07], [0.948, 9.858, 21.783], [2.695, 5.722, 22.069], [7.944, 4.608, 21.78], [6.215, 4.914, 16.372], [6.242, 8.119, 18.909], [7.943, 10.609, 17.783], [5.369, 9.161, 16.378], [7.937, 5.895, 17.979], [9.695, 1.84, 23.542], [0.943, 7.133, 21.585], [9.711, 5.94, 19.971], [2.726, 8.277, 18.996], [6.775, 0.73, 11.591], [2.03, 2.519, 17.47], [10.355, 6.256, 15.462], [6.436, 7.414, 16.245], [0.818, 6.092, 17.867], [4.217, 1.045, 15.182], [2.254, 5.227, 12.799], [5.945, 7.344, 14.103], [8.227, 3.04, 11.396], [7.993, 1.595, 10.057], [2.839, 9.401, 16.806], [6.28, 0.73, 16.143], [9.575, 0.714, 11.611], [10.493, 3.728, 12.033], [7.963, 3.65, 19.266], [9.579, 0.573, 15.726], [2.605, 4.676, 17.971], [5.853, 3.01, 12.45], [2.065, 4.844, 15.402]]}, "run_times": ["melt and quench of 2 cells with the learned potential PET-MAD, 64 runs (164 atoms): 2,319 to 6,924 s each on 4 vCPUs (AMD EPYC, Intel Xeon).", "r²SCAN relaxation, 128 runs (164 atoms): 512 to 8,379 s each on 16 vCPUs (AMD EPYC, Intel Xeon).", "HSE06 single point, 4 runs (164 atoms): 915 to 1,430 s each on 16 vCPUs (Intel Xeon)."]}